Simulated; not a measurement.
{"formula": "TlAm2Cl6", "space_group": "P-31m", "property": "magnetic ground state among collinear orders", "method": {"name": "r²SCAN+rVV10", "program": "dft", "known_error": "On compounds of Ce, Yb and the actinides in our tests, it told rightly whether a magnet has a net moment or is an antiferromagnet in 29 of 41, and gave moments to 30 of 43 that have no magnetic order."}, "notes": ["The moments are spins alone, and a site's is that within a sphere whose radius is about 0.4 of its atom's shortest bond.", "The values with spin–orbit coupling rest on a further run, with no atom moved and the spins started along c. All the others leave it out.", "The polarisation is averaged over about 0.1 eV.", "Nearly all the compounds of Am from which the hull is built are copies of like elements' compounds, so a missing competing phase is likelier than usual.", "A partly filled 5f shell has several states in r²SCAN, and a calculation can end in one that is up to 0.1 eV per atom above the lowest, with another gap and another ranking of the magnetic orders. In our tests, r²SCAN's volumes for metals with moments on americium ran from 4 to 15% too large. In our tests against measurement, r²SCAN bound trivalent americium too weakly, by about 0.8 eV for each Am atom, and tetravalent by 0.4. So it can make americium divalent where it really isn't.", "The moments on americium are the spins alone, without the orbital moment. In trivalent americium, the usual kind, the orbital moment cancels the spin, so americium may really have no moment.", "Without a U, r²SCAN+rVV10 can turn an insulating oxide or halide with moments into a metal.", "r²SCAN+rVV10 can give a metal moments that are too large, or that the real one lacks, and can choose the wrong order."], "caution": "Some of these results are doubtful; see the notes after them.", "structure": {"cell": {"a": 7.356, "c": 6.318}, "sites": [["Tl", "1a", 0, 0, 0], ["Am", "2d", "1/3", "2/3", 0.5], ["Cl", "6k", 0.368, 0, 0.2592]], "relaxed_in": "r²SCAN+rVV10", "starting_structure": "a guess, made by putting other elements into another crystal's structure, with its cell estimated from like compounds, by learned potentials and a fit to DFT's volumes"}, "values": {"magnetic_order": "ferromagnetic", "kind_of_order_is_decided_in_this_method": true, "net_moment_μB_per_formula_unit": 13.0, "magnetisation_T": 0.51, "site_moments_μB": {"Am": 6.15}, "spin_polarisation_at_fermi_level_percent": 100, "whole_band_gap_of_the_insulating_spin_eV": 4.9, "with_spin_orbit": {"sizes_of_spin_moments_μB": {"Am": 5.98}, "net_spin_moment_μB_per_formula_unit": 12.7}, "without_it_on_the_same_k_points": {"sizes_of_spin_moments_μB": {"Am": 6.15}, "net_spin_moment_μB_per_formula_unit": 13.0}, "list_of_orders": [{"order": "parallel spins", "energy_meV_per_magnetic_atom": 0}, {"order": "spins opposed in 1/3 of the Am–Am pairs at 4.25 Å and half at 6.32 Å", "energy_meV_per_magnetic_atom": 7.6}, {"order": "spins opposed in 1/3 of the Am–Am pairs at 4.25 Å and all at 6.32 Å", "energy_meV_per_magnetic_atom": 7.6}, {"order": "spins opposed in 1/3 of the Am–Am pairs at 4.25 Å and none at 6.32 Å", "energy_meV_per_magnetic_atom": 7.7}, {"order": "spins opposed in all of the Am–Am pairs at 4.25 Å and none at 6.32 Å", "energy_meV_per_magnetic_atom": 35}]}, "ground_state": {"method": "r²SCAN+rVV10", "program": "dft", "energy_above_hull_meV_per_atom": 74}, "notes_on_the_results": {"notes": ["By their coarse meshes of k-points, the list's energies can be several meV off.", "This is the lowest state found from 18 collinear starts. The list's distances and energies, per Am, are from rougher runs with fewer k-points, on the structure relaxed from parallel spins. With the two compared states relaxed and with the full k-points, the best other state (spins opposed in 1/3 of the pairs at 4.25 Å and all at 6.32 Å) lies 7.1 meV per Am higher. The list leaves out further states, from +15.6 up.", "It is a half-metal, with its gap in the minority spin. DFT can miss strong correlation in the 5f bands of americium, so the real states at the Fermi level may be quite different.", "Spin–orbit coupling takes the ground state's density of states at the Fermi level from 0.64 to 1.17 per eV per atom. So large a change may come from a sharp peak, and is then unreliable."]}}